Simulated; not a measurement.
{"formula": "Pt2CuZn", "space_group": "Cmmm", "property": "relaxed structure and formation energy", "method": {"name": "r²SCAN", "program": "our DFT code", "known_error": "On alloys and other crystals with few anions or none in our tests, it missed measured formation enthalpies by 0.05 eV per atom and volumes by 1.5% on average. Its competing phases and elements may have used any of our builds. Put on one zero, their energies agreed within 0.13 meV per atom in nine of ten, but about one magnetic run in fifty ended in another state."}, "notes": ["A learned potential took the relaxation's first steps, and DFT finished it. No distortion of lower symmetry was looked for, except any that an order of spins or orbitals brings, so the crystal may be unstable against one.", "The values with spin–orbit coupling rest on a further run, with no atom moved. All the others leave it out. In our tests on six compounds, our DFT code and VASP differed by 0.01 eV per atom on average in the coupling's effect on the formation energy.", "The hull is built from a list of measured and predicted phases of these elements, in the same method. Most of those were relaxed by a learned potential and then loosely by DFT, which in a few left the potential's cell as it was.", "In our tests the cohesive energies of 22 transition metals missed by 0.4 eV per atom on average, and a compound carries its elements' errors in proportion.", "The states at the Fermi level are averaged over about 0.1 eV.", "The formation energy is relative to fcc Pt, fcc Cu and hcp Zn."], "values": {"formation_energy_eV_per_atom": -0.417, "energy_above_hull_meV_per_atom": 0, "cohesive_energy_eV_per_atom": 4.6, "band_gap_eV": 0.0, "states_at_fermi_level_per_eV_per_atom": 0.34, "unenhanced_sommerfeld_coefficient_mJ_per_K2_per_mol_of_atoms": 0.81, "density_g_per_cm3": 15.64, "volume_Å3_per_atom": 13.78, "magnetic_order": "none", "formation_energy_with_spin_orbit_eV_per_atom": -0.391, "band_gap_with_spin_orbit_eV": 0.0, "states_at_fermi_level_with_spin_orbit_per_eV_per_atom": 0.37, "dimensions_of_bonding": 3, "is_polar": false, "nearest_neighbours_Å": {"Pt–Cu": 2.64, "Pt–Zn": 2.64}, "neighbours": {"Pt": "4 Zn at 2.64 Å, 4 Cu at 2.64 Å and 4 Pt (2 at 2.81 and 2 at 2.83 Å) [cuboctahedron]", "Cu": "8 Pt at 2.64 Å, 2 Zn at 2.81 Å and 2 Cu at 2.83 Å [cuboctahedron]", "Zn": "8 Pt at 2.64 Å, 2 Cu at 2.81 Å and 2 Zn at 2.83 Å [cuboctahedron]"}, "lowest_mixture_of_other_formulas": [{"formula": "Pt4CuZn3", "space_group": "I4/mmm", "share_of_atoms": 0.667, "formation_energy_eV_per_atom": -0.532, "structure_is_from": "Alexandria"}, {"formula": "PtCu", "space_group": "R-3m", "share_of_atoms": 0.333, "formation_energy_eV_per_atom": -0.184, "structure_is_from": "the Materials Project"}], "energy_above_that_mixture_meV_per_atom": -1}, "structure": {"cell": {"a": 5.627, "b": 6.927, "c": 2.828}, "sites": [["Pt", "4e", 0.25, 0.25, 0], ["Cu", "2c", 0.5, 0, 0.5], ["Zn", "2d", 0, 0, 0.5]], "relaxed_in": "r²SCAN", "before_relaxation": {"source": "a calculated one from the Alexandria database", "space_group": "Cmmm", "cell": {"a": 5.696, "b": 7.015, "c": 2.856}, "sites": [["Pt", "4e", 0.25, 0.25, 0], ["Cu", "2c", 0.5, 0, 0.5], ["Zn", "2d", 0, 0, 0.5]]}}, "notes_on_the_results": {"notes": ["Another structure of this formula, one from the Materials Project in space group Fm-3m, lies 1 meV per atom above the crystal, which counts as a tie, and has nearly the same volume.", "No lower state came from starting with parallel spins."]}, "run_times": {"relaxation_and_ground_state": ["The learned potential PET-MAD, first guess at the structure, which DFT may not use (4 atoms): 11 s on 4 vCPUs (Intel Xeon).", "Our DFT code, r²SCAN single point, 4 runs (4 atoms): from 13 s (576 k-points, spin-polarised, light settings) to 15 s (168 k-points, spin-polarised) on 4 vCPUs (Intel Xeon), summing to 56 s.", "Our DFT code, r²SCAN relaxation (4 atoms, 686 k-points, 5 steps): 23 s on 4 vCPUs (Intel Xeon).", "Our DFT code, r²SCAN relaxation (4 atoms, 3,744 k-points, 6 steps): 22 s on 16 vCPUs (Intel Xeon).", "Our DFT code, r²SCAN single point with band energies (4 atoms, 784 k-points, bands at 611 k-points): 28 s on 4 vCPUs (Intel Xeon).", "Our DFT code, r²SCAN single point with density of states (4 atoms, 2,662 k-points): 31 s on 4 vCPUs (Intel Xeon).", "Our DFT code, r²SCAN+SOC single point with density of states (4 atoms, 2,662 k-points): 31 s on 16 vCPUs (Intel Xeon).", "Together these used 24 vCPU-minutes."]}}